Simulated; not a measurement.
{"fragment": "H", "formula": "H", "covered_by": "C*, 12 in the cell, or 8.8 a nm²", "face": "γ-TiAl(110)", "about": "Part of a network of reactions for the thermal atomic layer deposition of TiAl on itself. The slab was cut from the crystal at rev-vdW-DF2's lattice (a = 2.808, c = 4.064 Å), and is 8.4 Å thick, with its lowest 57% of atoms held and Al outermost. Its indices are those of the usual four-atom cell, whose a is √2 times that one. In rev-vdW-DF2 it had the lowest surface energy, by only 1 to 3%, of 8 endings of 5 low-index faces that aren't polar, each in its smallest cell, at chemical potentials midway between those of the film's equilibria with its two neighbouring solids. In rev-vdW-DF2's tests of this slab with Cl, CO and an adatom, a finer k-mesh than the energies' moved an energy of adsorption by up to 0.02 eV (1.3%), a wider cell (where the site was the same) by 0.02 eV (1.4%), and more held layers by 0.09 eV (6.0%), where the percentages are of those energies' mean size. The film is taken to be this form of the crystal, though it may grow in another, or be amorphous. The clean slab has no moment in rev-vdW-DF2, but r²SCAN+rVV10 has a magnetic state that is 5 meV an atom lower, which isn't used.", "method": "Plane-wave PAW DFT in our DFT code. rev-vdW-DF2 made the structures and vibrations, from starts that learned potentials proposed, and r²SCAN+rVV10, optB88-vdW and RPBE are single points on those structures. optB88-vdW is close kin to rev-vdW-DF2, so their agreement shows little. RPBE has no dispersion, so it binds large fragments too weakly, to the slab and to each other. A star marks what is adsorbed. Energies are electronic, with no zero-point energy unless they say so. PET-MAD ran with D3 dispersion. The slab is Al48Ti36, with its lowest 48 atoms held, in a cell of 1.37 nm² by 22.5 Å, with a dipole correction. Its k-mesh is 2×2 shifted for structures and 3×3 for energies, which are extrapolated from a Gaussian smearing of 0.2 eV. Each energy had a search for lower electronic states. rev-vdW-DF2's also tested for a magnet, and the other methods have spin only where it found one. In a bond or a structure the slab's atoms are marked (s) and the layer's (l), and z is from the slab's highest atom under the layer alone. Atoms count as bonded within 1.22 times the sum of their covalent radii plus 0.1 Å, and hollows of different stacking aren't told apart. Wavenumbers are with the slab held still, so by the reduced mass the stretch of a bond to one of its atoms is too low, by up to about half where that atom is much the lighter. The layer is held still too, so the stretch of a heavy atom's bond to one of its light atoms can be several times too low. The layer's copies are spectators, and whatever the equation names is added to them. Every structure has that same count, which stay whole on the slab but are arranged anew, and its energy is taken against the layer alone, as its own search arranged it, which needn't be the lowest way. What is added can squeeze the spectators into the rest of a small cell, which can cost more than on a wide face at this coverage. Only a metal atom that is added, bare or in a complex, may bond to spectators, and not if one of its ligands is their like. Any other bond to one counts as another species, and so as another step. Whether such a layer would form, or last at a process's temperature, isn't tested here.", "the_layer_alone_in_rev-vdW-DF2": {"copies_by_their_bonds": {"C to 2 Al and 4 Ti": 3, "C to 3 Al and 2 Ti": 2, "C to 2 Al and 2 Ti": 2, "C to 4 Al and 2 Ti": 2, "C to 3 Al and 1 Ti": 1, "C to 4 Al and 1 Ti": 1, "C to 3 Al and 4 Ti": 1}, "copies_under_a_slab_atom": 6, "it_rebuilds_the_face": "It moves atoms of the slab by up to about 1.4 Å."}, "known_errors": ["Against 9 binding energies of H, O and small molecules on Ru, Rh and Ir, derived from measurements, the mean absolute error was 0.33 eV (29% of the mean size) in rev-vdW-DF2, 0.49 (43%) in r²SCAN+rVV10, 0.33 (29%) in optB88-vdW and 0.29 (25%) in RPBE. In rev-vdW-DF2, all of them were too strong. RPBE's error is mostly that of NH₃ and two alkanes, which it binds too weakly or not at all. In rev-vdW-DF2, 7 differences between them of over 0.2 eV (0.61 on average) were 25% off, and 100% had the right sign. So rev-vdW-DF2 missed our pass mark (0.2 eV and 25%, with differences under 50% off and 85% right in sign). Trends between faces are barely tested. No measured case had a halogen, a precursor or a large ligand, or was on Mo or a compound.", "That check is of clean faces. Among spectators only two values were checked, water's binding among O on Ru and CO's barrier to burning among O on Rh (with 0.44 of a layer, against the measured 0.5), and the mean absolute error was 0.18 eV (20% of the mean size) in rev-vdW-DF2, 0.33 (37%) in r²SCAN+rVV10, 0.18 (21%) in optB88-vdW and 0.27 (30%) in RPBE. These are too few for a pass.", "A lower arrangement may exist. A fragment that is no step's reactant has seldom had such a start.", "Of 161 random states and tops on covered faces, a search twice as long from another seed found one lower by over 0.1 eV for 29 (18%), by 1.12 eV at most, and only a higher one for 25. It found one for 1 of the 2 that had none.", "In 14 random cases with no spin in the narrower cells, VASP's r²SCAN+rVV10 gave the saddles' heights over their two ends within 0.008 eV of this program's on average (1.0% of their mean size), and 0.04 eV at worst."], "search": "The learned potential PET-MAD relaxed 124 starts, and then 64 changes to the lowest. Some were set aside, as two spectators came within bonding distance (22 starts); one of the slab's atoms left its site (9 starts); it bonded to a spectator (2 starts). Another learned potential relaxed the lowest again. DFT relaxed 5 of the proposed structures.", "reaction": "0.5 H2(g) → H*", "its_energy_eV": {"covered": {"rev-vdW-DF2": -0.66, "r²SCAN+rVV10": -0.76, "optB88-vdW": -0.75, "RPBE": -0.62, "range": "0.14 eV, 20% of their mean size (0.10 eV without RPBE)", "signs": "agree"}, "clean": {"rev-vdW-DF2": -0.57, "r²SCAN+rVV10": -0.64, "optB88-vdW": -0.55, "RPBE": -0.4}}, "rise_from_the_clean_face_eV": {"rev-vdW-DF2": -0.09, "r²SCAN+rVV10": -0.13, "optB88-vdW": -0.2, "RPBE": -0.22, "range": "0.13 eV, 81% of their mean size (0.11 eV without RPBE)", "signs": "agree"}, "in_rev-vdW-DF2": {"bonded": "H to 1 Al and 1 Ti", "bonded_on_the_clean_face": "H to 1 Al and 2 Ti", "bonds_to_the_slab_Å": {"H1–Al(s)": [1.71], "H1–Ti(s)": [1.95]}, "bader_charge_e": "not given, as its basins were doubtful", "work_function_eV": {"the_layer_alone": 4.4, "with_it": 4.45}, "wavenumbers_cm-1": "469 1067 1348", "to_the_nearest_spectators_Å": ["H1–C(l) 3.30", "H1–C(l) 3.37", "H1–C(l) 3.39"], "structure_Å": "H1 0.00 0.00 -0.08; Ti(s) 0.83 1.05 -1.49; Al(s) -0.33 -1.35 -1.07; C(l) 1.24 -2.81 -1.28; C(l) -1.80 -2.72 -0.93; C(l) 2.64 1.84 -1.13"}, "doubts": ["Some of these results are doubtful; see the notes after them."], "notes_on_the_results": {"doubts": ["H*, with the layer, moves an atom of the slab by about 1.45 Å, so it doesn't simply lie on the face as that was cut.", "The layer itself may not last. In rev-vdW-DF2 a structure of it in which one of the slab's atoms left its site lay 0.56 eV lower, and was set aside."]}, "run_times": ["a search for a fragment's layers with the learned potential PET-MAD (102 atoms): 3,092 s on 16 vCPUs (AMD EPYC).", "anneals by molecular dynamics, and relaxations with a learned potential, and not DFT (96 atoms): 104 s on one shared H100.", "relaxations with a learned potential, and not DFT, 2 runs (96 to 97 atoms): 1 to 2 s each on one shared H100.", "rev-vdW-DF2 relaxation of a slab in our DFT code, 10 runs (96 to 97 atoms): 68 to 234 s each on 16 vCPUs (AMD EPYC, Intel Xeon).", "rev-vdW-DF2 single point on a slab in our DFT code, with a search for lower electronic states, 6 runs (96 to 97 atoms): 30 to 401 s each on 16 vCPUs (AMD EPYC, Intel Xeon).", "a search for a fragment's poses with the learned potential PET-MAD (85 atoms): 54 s on 16 vCPUs (AMD EPYC).", "a search for a fragment's poses among spectators with the learned potential PET-MAD (97 atoms): 821 s on 16 vCPUs (Intel Xeon).", "r²SCAN+rVV10 single point on a slab in our DFT code, with a search for lower electronic states, 3 runs (96 to 97 atoms): 212 to 285 s each on 16 vCPUs (Intel Xeon).", "optB88-vdW single point on a slab in our DFT code, with a search for lower electronic states, 3 runs (96 to 97 atoms): 42 to 93 s each on 16 vCPUs (AMD EPYC, Intel Xeon).", "RPBE single point on a slab in our DFT code, with a search for lower electronic states, 3 runs (96 to 97 atoms): 33 to 56 s each on 16 vCPUs (AMD EPYC, Intel Xeon).", "rev-vdW-DF2 force constants of an adsorbate by finite differences in our DFT code (97 atoms): 122 s on 16 vCPUs (Intel Xeon)."]}